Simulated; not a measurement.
{"title": "First ligand exchange, on hydroxylated α-Al₂O₃(0001), with 15.3 bridging OH per nm²: Ge₂H₆ binds at O–H and loses GeH₃ as GeH₄", "sort": "first ligand exchange", "process": "Steps of this sort occur in a precursor's half-cycle of atomic layer deposition. These molecules and this surface are one of many combinations that were calculated for comparison, and need not be a working process.", "equation": "O–H* + Ge₂H₆ → O–GeH₃* + GeH₄", "notation": "A star marks what is bound to the surface. GeH₃ is germyl.", "surface": "hydroxylated α-Al₂O₃(0001), with 15.3 bridging OH per nm²", "molecules": ["Ge₂H₆, digermane", "GeH₄, germane"], "series": [{"series": "on several surfaces: Ge₂H₆ binds at X–H and loses GeH₃ as GeH₄", "what_changes": "the surface", "here": "hydroxylated α-Al₂O₃(0001), with 15.3 bridging OH per nm²"}], "method": {"slab": "The slab was cut from the bulk crystal, with 4 Al–O₃–Al layers, of which the lowest is held. Each outer Al was replaced by three H. Its back is bare and relaxed. The cell has r²SCAN+rVV10's own lattice constants. For this record DFT relaxed all but the 35 held atoms of the slab's 154 (Al₄₉H₂₁O₈₄), in a periodic cell of 12.58 by 12.58 Å at 120° (1.37 nm²) that is 25 Å high. Any DFT that went into making the slab beforehand, as for its lattice constants, was done in our DFT code, another plane-wave PAW code.", "dft": "Plane-wave PAW DFT in VASP 6.6.1, with a cutoff of 500 eV, the Γ point alone, Gaussian smearing of 0.01 eV and a dipole correction. Each gas is one molecule in a box, at the same cutoff. The PAW datasets are VASP's Al, Ge_d, H_GW and O_GW_new, whose projectors are applied in real space on slabs. Structures were converged on r²SCAN+rVV10's own forces, to 0.03 eV/Å unless a doubt says otherwise, by our optimiser, in which a learned potential only chooses the next point. Each energy is then a single point from a fresh start, with its total moment held at a whole number. Where a closed shell on a slab had orbitals that polarise easily, or a narrow gap, a start with opposed moments was tried too, and a triplet if that won, if the gap was narrow or, in r²SCAN+rVV10, if one atom had filled and empty levels close together. A molecule with a small gap was tried at other total moments. Other methods began from r²SCAN+rVV10's moments, and on a slab kept an open shell's total. The lowest state is given, and that search can miss a lower one. The values in HSE06-D3(BJ), rev-vdW-DF2 and RPBE are such single points on r²SCAN+rVV10's structures, and not those methods' own minima or saddles. RPBE has no dispersion term, so can put a state that dispersion binds, as it does a large adsorbed molecule, far too high. Short launches in RPBE start each run, seed its spins, and print the charges of r²SCAN+rVV10's orbitals, which they then hold still. Their energies and forces, of which VASP can warn, aren't used.", "search": "Paths were searched with the potential PET-MAD (PET-MAD-S 1.6, learned from r²SCAN without spin), with D3(BJ) added. From 9 choices of reacting atoms it relaxed 224 poses with the bonds half made, tried to climb from 37 of them to saddles, and drove the bonds from 20 other starts, and found 40 paths, repeats included. The choices were of these sorts: at an OH bonded to two Al, with that group's own hydrogen; at an OH bonded to two Al, with the proton of a neighbour, an OH bonded to two Al. A second learned potential made 156 further searches for saddles and relaxed 200 poses of the adsorbed gas. The path that is given began as the second potential's proposal. 9 of the lowest paths were then tried in DFT. The record gives one that runs downhill from the gas if there is one, and otherwise the lowest, preferring those without side reactions. Each saddle has a negative curvature in DFT, and was followed down on both sides. A lower path, or another reaction altogether, may exist. Any barrier between the gas and the path's start wasn't searched for in DFT.", "zero_point_terms": "They are harmonic, from the vibrations of 16 atoms at and around the reacting bonds, with all the others held. Each is for r²SCAN+rVV10's own states, and needn't suit a method whose value is between others. DFT's are from central differences of 0.03 Å, which soften the turning of an X–H, so that a free H₂'s or HF's reads up to about 200i cm⁻¹. "}, "known_errors": ["This sort of step missed our check against measurements. Against 4 measured apparent activation energies, of silanes with silica's OH and of water with Al–CH₃, with zero-point terms added, r²SCAN+rVV10 was off by 0.27 eV on average (31% of their mean size), and too low in 2. On the same structures the error was 0.26 eV (30%) in HSE06-D3(BJ), 0.28 eV (33%) in rev-vdW-DF2, 0.48 eV (56%) in RPBE. Of 5 differences over 0.3 eV between those cases, r²SCAN+rVV10 had the right sign in 3, and was off by 0.45 eV (55%) on average. One reference was measured in supercritical CO₂, and one is our slope through two measured rates. No barrier of a metal precursor, or on a nitride, was checked. As a rough test of energies, one molecule's ligand exchanges in r²SCAN+rVV10 released this share of a whole cycle's measured heat, which includes the film's condensation: 72% for Al₂O₃. These checks, and any counts of repeated searches, are from calculations in our DFT code, another code. On our DFT code's structures for 81 cases, VASP's barriers and energies differed from that code's by a mean 0.016 eV in r²SCAN+rVV10 (1.4% of their mean size), by 0.009 eV or less in HSE06-D3(BJ) and RPBE (under 1%), and by 0.031 eV in rev-vdW-DF2 (3%). In the 38 quickest of 64 cases that were repeated whole, r²SCAN+rVV10's values differed by a median 0.013 eV (1%). But three of those searches ended with another path or site, and had values up to fourfold, or 1.5 eV, apart.", "In 97 random steps of this kind, searched with one potential, a second search with twice the tries found a path more than 0.1 eV lower, or one with no barrier, in 16, where barriers averaged 0.9 eV. Three slower ones hadn't ended, and neither search can find a mechanism that wasn't among its routes.", "In our DFT code, a finer k-mesh moved barriers and reaction energies by under 0.01 eV on average (under 1%), and by 0.17 eV at most.", "Energies are electronic ones, extrapolated to no smearing, with no zero-point, thermal or entropy terms and no spin–orbit coupling. They hold for this slab and coverage, and the slab's size wasn't varied for this case."], "reacting_bonds": {"site_and_mechanism": "at an OH bonded to two Al, with the proton of a neighbour, an OH bonded to two Al", "bonds_to_form": ["H144–Ge159", "Ge155–O128"], "bonds_to_break": ["O124–H144", "Ge155–Ge159"], "pairs_that_the_search_drew_together": ["H151–O124"], "bonds_free_to_break_or_stay": ["O128–H151"]}, "outcome": "Two saddles were found on the path.", "values": [{"quantity": "barrier", "definition": "The energy of saddle 2 less that of the path's start. It's the path's largest rise from a minimum to a later saddle.", "eV": {"r²SCAN+rVV10": 1.88, "HSE06-D3(BJ)": 1.88, "rev-vdW-DF2": 1.75, "RPBE": 2.3}, "agreement": "The slab's 3 methods with dispersion span 0.13 eV, or 7% of r²SCAN+rVV10's value.", "zero_point_term_to_add_eV": {"r²SCAN+rVV10": -0.17}}, {"quantity": "saddle's energy from the gas", "definition": "The energy of saddle 2 less that of the reactants apart. It's negative where the saddle lies below the gas's level.", "eV": {"r²SCAN+rVV10": 1.49, "HSE06-D3(BJ)": 1.36, "rev-vdW-DF2": 1.39, "RPBE": 2.52}, "agreement": "The slab's 3 methods with dispersion agree on the sign, and span 0.13 eV, or 9% of r²SCAN+rVV10's value. RPBE, without dispersion, has the same sign as r²SCAN+rVV10.", "zero_point_term_to_add_eV": {"r²SCAN+rVV10": -0.15}}, {"quantity": "reverse barrier", "definition": "The energy of saddle 2 less that of the path's end. It's the largest such rise on the way back from the path's end.", "eV": {"r²SCAN+rVV10": 1.6, "HSE06-D3(BJ)": 1.6, "rev-vdW-DF2": 1.43, "RPBE": 1.63}, "agreement": "The slab's 3 methods with dispersion span 0.17 eV, or 11% of r²SCAN+rVV10's value.", "zero_point_term_to_add_eV": {"r²SCAN+rVV10": -0.11}}, {"quantity": "largest rise", "definition": "Each method's own largest rise from one state to a later one, between the reactants and the products, among the states that it calculated. In r²SCAN+rVV10 it's from the path's start to saddle 2.", "eV": {"r²SCAN+rVV10": 1.88, "HSE06-D3(BJ)": 1.88, "rev-vdW-DF2": 1.75, "RPBE": 2.52}, "agreement": "The slab's 3 methods with dispersion span 0.13 eV, or 7% of r²SCAN+rVV10's value.", "zero_point_term_to_add_eV": {"r²SCAN+rVV10": -0.17}}, {"quantity": "adsorption energy", "definition": "The energy of the path's start less that of the reactants apart. It's negative where the gas binds, before it reacts. Only places near the reacting sites were searched.", "eV": {"r²SCAN+rVV10": -0.39, "HSE06-D3(BJ)": -0.52, "rev-vdW-DF2": -0.36, "RPBE": 0.22}, "agreement": "The slab's 3 methods with dispersion agree on the sign, and span 0.16 eV, or 41% of r²SCAN+rVV10's value. RPBE, without dispersion, has the opposite sign to r²SCAN+rVV10.", "zero_point_term_to_add_eV": {"r²SCAN+rVV10": 0.02}}, {"quantity": "reaction energy", "definition": "The energy of the products apart less that of the reactants apart. It's negative where the step releases energy. The surface after was relaxed from this path's end, and may not be in its lowest form.", "eV": {"r²SCAN+rVV10": 0.2, "HSE06-D3(BJ)": 0.16, "rev-vdW-DF2": 0.24, "RPBE": 0.73}, "agreement": "The slab's 3 methods with dispersion agree on the sign, and span 0.08 eV, or 40% of r²SCAN+rVV10's value. RPBE, without dispersion, has the same sign as r²SCAN+rVV10.", "zero_point_term_to_add_eV": {"r²SCAN+rVV10": -0.07}}, {"quantity": "reaction energy to the lowest product found", "definition": "The same equation's energy, to the lowest product of a separate search over sites and conformers, which a learned potential proposed and DFT relaxed. No path to that product was calculated. This case's series take this value. Its route or site, before it relaxed: with the Ge set on two O of the face's, in a search over the places beside its anchor. In it O121 is bonded to Ge155, Al107 and Al100; Ge155 is bonded to H156, H158, H157 and O121.", "eV": {"r²SCAN+rVV10": -0.03, "HSE06-D3(BJ)": -0.07, "rev-vdW-DF2": 0.0, "RPBE": 0.49}, "agreement": "The slab's 3 methods with dispersion span 0.07 eV."}, {"quantity": "reaction energy before anything leaves", "definition": "The energy of the path's end less that of the reactants apart.", "eV": {"r²SCAN+rVV10": -0.11, "HSE06-D3(BJ)": -0.23, "rev-vdW-DF2": -0.04, "RPBE": 0.89}, "agreement": "The slab's 3 methods with dispersion agree on the sign, and span 0.19 eV, or 173% of r²SCAN+rVV10's value. RPBE, without dispersion, has the opposite sign to r²SCAN+rVV10.", "zero_point_term_to_add_eV": {"r²SCAN+rVV10": -0.04}}, {"quantity": "desorption energy of what leaves", "definition": "The energy of the products apart less that of the path's end. It includes the surface's relaxation afterwards, and no barrier to it was searched for.", "eV": {"r²SCAN+rVV10": 0.31, "HSE06-D3(BJ)": 0.39, "rev-vdW-DF2": 0.28, "RPBE": -0.16}, "agreement": "The slab's 3 methods with dispersion agree on the sign, and span 0.11 eV, or 35% of r²SCAN+rVV10's value. RPBE, without dispersion, has the opposite sign to r²SCAN+rVV10.", "zero_point_term_to_add_eV": {"r²SCAN+rVV10": -0.04}}], "rate_constants": {"about": "log₁₀ of rates in s⁻¹ over one saddle at one site, by harmonic transition-state theory. Each takes its method's energies, and r²SCAN+rVV10's quantum vibrations of the atoms that the zero-point terms cover, with those under 50 cm⁻¹ raised to that. The spread is that of the methods with dispersion. It isn't the whole error, since tunnelling, other paths, anharmonic motion and the other atoms' entropy are left out. None is given where a barrier is too low for the theory, or from a molecule that the method binds by under 3kT. They haven't been checked against measurements, and aren't rates of growth or etching.", "tables": [{"of": "From the gas over saddle 2. It's for a free site and an ideal gas at 1 Torr, and holds while adsorbed molecules mostly desorb again. None is given where they would mostly fill the site.", "rates": [{"celsius": 100, "log10_per_second": {"r²SCAN+rVV10": -17.2, "HSE06-D3(BJ)": -15.5, "rev-vdW-DF2": -16.0, "RPBE": -31.2}, "spread_in_decades": 1.7}, {"celsius": 200, "log10_per_second": {"r²SCAN+rVV10": -13.3, "HSE06-D3(BJ)": -12.0, "rev-vdW-DF2": -12.3, "RPBE": -24.3}, "spread_in_decades": 1.3}, {"celsius": 300, "log10_per_second": {"r²SCAN+rVV10": -10.7, "HSE06-D3(BJ)": -9.6, "rev-vdW-DF2": -9.9, "RPBE": -19.8}, "spread_in_decades": 1.1}, {"celsius": 400, "log10_per_second": {"r²SCAN+rVV10": -8.9, "HSE06-D3(BJ)": -7.9, "rev-vdW-DF2": -8.2, "RPBE": -16.6}, "spread_in_decades": 1.0}]}, {"of": "From the path's start over saddle 2. The molecule can desorb instead, so this doesn't rank gases by how readily they react.", "rates": [{"celsius": 100, "log10_per_second": {"r²SCAN+rVV10": -10.9, "HSE06-D3(BJ)": -11.0, "rev-vdW-DF2": -9.2, "RPBE": null}, "spread_in_decades": 1.8}, {"celsius": 200, "log10_per_second": {"r²SCAN+rVV10": -6.1, "HSE06-D3(BJ)": -6.1, "rev-vdW-DF2": -4.7, "RPBE": null}, "spread_in_decades": 1.4}, {"celsius": 300, "log10_per_second": {"r²SCAN+rVV10": -2.9, "HSE06-D3(BJ)": -3.0, "rev-vdW-DF2": -1.8, "RPBE": null}, "spread_in_decades": 1.2}, {"celsius": 400, "log10_per_second": {"r²SCAN+rVV10": -0.7, "HSE06-D3(BJ)": -0.7, "rev-vdW-DF2": 0.2, "RPBE": null}, "spread_in_decades": 0.9}]}, {"of": "Backwards from the path's end over saddle 2. The molecule can desorb instead, so this doesn't rank gases by how readily they react.", "rates": [{"celsius": 100, "log10_per_second": {"r²SCAN+rVV10": -8.2, "HSE06-D3(BJ)": -8.1, "rev-vdW-DF2": -5.9, "RPBE": null}, "spread_in_decades": 2.3}, {"celsius": 200, "log10_per_second": {"r²SCAN+rVV10": -3.9, "HSE06-D3(BJ)": -3.9, "rev-vdW-DF2": -2.1, "RPBE": null}, "spread_in_decades": 1.8}, {"celsius": 300, "log10_per_second": {"r²SCAN+rVV10": -1.1, "HSE06-D3(BJ)": -1.1, "rev-vdW-DF2": 0.3, "RPBE": null}, "spread_in_decades": 1.4}, {"celsius": 400, "log10_per_second": {"r²SCAN+rVV10": 0.8, "HSE06-D3(BJ)": 0.9, "rev-vdW-DF2": 2.1, "RPBE": null}, "spread_in_decades": 1.3}]}]}, "notes": ["Where two minima follow each other on the path, the saddle between them wasn't located. They can differ in conformation or in bonding.", "HSE06-D3(BJ)'s exact exchange is on VASP's coarser grid (PRECFOCK = Fast). "], "states": {"about": "All of these are r²SCAN+rVV10's, unless a key names another method. An atom's number is its place in the cell, and a bonded neighbour is any atom within about 1.3 times the sum of the covalent radii, which at a saddle can be a mere contact. Energies count from the surface before the step, with any arriving gas far away. An imaginary wavenumber is from DFT's curvature along a direction that the optimiser's model gave, so its size is roughly a lower limit. Stiff vibrations are the harmonic ones above 1300 cm⁻¹, of the atoms around the reacting bonds alone. A slab's gap and edges are those of the whole thin slab at its k-points, surface states and underside included, so they aren't the material's own. Where a molecule has no bound empty level, its LUMO is a state of its box. The dipole is the whole cell's, and is positive where its positive end is on top. Bader's charges are from VASP's smooth valence density, in basins that critic2 found, and in tests lay up to 0.23 e from those of our DFT code (about 6% of Si's, and 10% of H's). ", "in_order": [{"state": "the surface before the step", "is": "a minimum", "lengths_Å": {"O124–H144": 0.96, "H151–O124": 2.08, "O128–H151": 0.97}, "stiff_vibrations_per_cm": [3584, 3870], "bonded_neighbours_Å": {"O124": "H144 0.96, Al110 1.82, Al103 1.93", "O128": "H151 0.97, Al109 1.82, Al100 1.92", "H144": "O124 0.96", "H151": "O128 0.97"}, "bader_charges_e": {"O124": -1.47, "O128": -1.53, "H144": 0.63, "H151": 0.68}, "gap_eV": {"r²SCAN+rVV10": 4.97, "HSE06-D3(BJ)": 5.66}, "band_edges_from_the_vacuum_eV": {"r²SCAN+rVV10": {"highest_filled": -5.57, "lowest_empty": -0.6}, "HSE06-D3(BJ)": {"highest_filled": -6.32, "lowest_empty": -0.67}}, "dipole_e_Å": 0.85}, {"state": "the arriving gas", "is": "a molecule of Ge₂H₆", "lengths_Å": {"Ge155–Ge159": 2.4}, "stiff_vibrations_per_cm": [2129, 2133, 2143, 2144, 2154, 2155], "bonded_neighbours_Å": {"Ge155": "H158 1.53, H157 1.53, H156 1.53, Ge159 2.40", "Ge159": "H162 1.53, H160 1.53, H161 1.53, Ge155 2.40"}, "bader_charges_e": {"Ge155": 0.92, "Ge159": 0.92}, "homo_lumo_gap_eV": {"r²SCAN+rVV10": 6.93, "HSE06-D3(BJ)": 7.18}}, {"state": "the path's start", "is": "a minimum", "energy_eV": -0.39, "lengths_Å": {"H144–Ge159": 3.03, "Ge155–O128": 3.48, "O124–H144": 0.96, "Ge155–Ge159": 2.4, "H151–O124": 2.07, "O128–H151": 0.98}, "stiff_vibrations_per_cm": [2118, 2123, 2131, 2139, 2146, 2151, 3567, 3863], "bonded_neighbours_Å": {"O124": "H144 0.96, Al110 1.82, Al103 1.93", "O128": "H151 0.98, Al109 1.82, Al100 1.94", "H144": "O124 0.96", "H151": "O128 0.98", "Ge155": "H158 1.53, H157 1.53, H156 1.53, Ge159 2.40", "Ge159": "H162 1.53, H160 1.53, H161 1.53, Ge155 2.40"}, "bader_charges_e": {"O124": -1.47, "O128": -1.52, "H144": 0.63, "H151": 0.68, "Ge155": 0.94, "Ge159": 0.92, "sum over the atoms from the gas": 0.02}, "gap_eV": {"r²SCAN+rVV10": 4.77, "HSE06-D3(BJ)": 5.49}, "dipole_e_Å": 0.82}, {"state": "saddle 1", "is": "a saddle", "energy_eV": 1.41, "lengths_Å": {"H144–Ge159": 2.76, "Ge155–O128": 1.94, "O124–H144": 0.97, "Ge155–Ge159": 2.93, "H151–O124": 1.94, "O128–H151": 1.0}, "angles_deg": {"O124–H144–Ge159": 127, "Ge155–Ge159–H144": 76, "Ge159–Ge155–O128": 97, "H151–O128–Ge155": 105}, "stiff_vibrations_per_cm": [1898, 1917, 1940, 1994, 2062, 2134, 3234, 3727], "bonded_neighbours_Å": {"O124": "H144 0.97, Al110 1.82, Al103 1.93", "O128": "H151 1.00, Ge155 1.94, Al109 1.94, Al100 2.27", "H144": "O124 0.97", "H151": "O128 1.00", "Ge155": "H158 1.52, H156 1.53, H157 1.57, O128 1.94, Ge159 2.93", "Ge159": "H160 1.56, H161 1.57, H162 1.57, Ge155 2.93"}, "bader_charges_e": {"O124": -1.49, "O128": -1.43, "H144": 0.65, "H151": 0.7, "Ge155": 1.46, "Ge159": 0.59}, "gap_eV": {"r²SCAN+rVV10": 3.09, "HSE06-D3(BJ)": 3.59}, "dipole_e_Å": -0.04}, {"state": "intermediate 1", "is": "a minimum", "energy_eV": 1.3, "lengths_Å": {"H144–Ge159": 3.31, "Ge155–O128": 1.86, "O124–H144": 0.96, "Ge155–Ge159": 3.77, "H151–O124": 1.94, "O128–H151": 1.0}}, {"state": "intermediate 2", "is": "a minimum", "energy_eV": 1.37, "lengths_Å": {"H144–Ge159": 2.39, "Ge155–O128": 1.87, "O124–H144": 0.99, "Ge155–Ge159": 3.87, "H151–O124": 1.85, "O128–H151": 1.01}}, {"state": "saddle 2", "is": "a saddle", "energy_eV": 1.49, "lengths_Å": {"H144–Ge159": 2.25, "Ge155–O128": 1.84, "O124–H144": 1.02, "Ge155–Ge159": 3.82, "H151–O124": 1.32, "O128–H151": 1.2}, "angles_deg": {"O124–H144–Ge159": 155, "Ge155–Ge159–H144": 56, "Ge159–Ge155–O128": 97, "H151–O128–Ge155": 101}, "imaginary_wavenumber_per_cm": 891, "bonded_neighbours_Å": {"O124": "H144 1.02, Al110 1.87, Al103 2.04", "O128": "H151 1.20, Ge155 1.84, Al109 1.95, Al100 2.13", "H144": "O124 1.02", "H151": "O128 1.20", "Ge155": "H156 1.52, H158 1.52, H157 1.53, O128 1.84", "Ge159": "H160 1.57, H162 1.58, H161 1.61"}, "bader_charges_e": {"O124": -1.46, "O128": -1.42, "H144": 0.59, "H151": 0.65, "Ge155": 1.54, "Ge159": 0.52}, "gap_eV": {"r²SCAN+rVV10": 3.0, "HSE06-D3(BJ)": 3.34}, "dipole_e_Å": -0.19}, {"state": "the path's end", "is": "a minimum", "energy_eV": -0.11, "lengths_Å": {"H144–Ge159": 1.52, "Ge155–O128": 1.76, "O124–H144": 2.89, "Ge155–Ge159": 4.69, "H151–O124": 0.97, "O128–H151": 2.24}, "stiff_vibrations_per_cm": [2063, 2116, 2127, 2133, 2145, 2161, 2197, 3648], "bonded_neighbours_Å": {"O124": "H151 0.97, Al110 1.81, Al103 1.91", "O128": "Ge155 1.76, Al109 1.82, Al100 1.95", "H144": "Ge159 1.52", "H151": "O124 0.97", "Ge155": "H156 1.52, H157 1.53, H158 1.54, O128 1.76", "Ge159": "H144 1.52, H161 1.53, H162 1.53, H160 1.53"}, "bader_charges_e": {"O124": -1.52, "O128": -1.45, "H144": -0.28, "H151": 0.67, "Ge155": 1.61, "Ge159": 1.27}, "gap_eV": {"r²SCAN+rVV10": 4.76, "HSE06-D3(BJ)": 5.52}, "dipole_e_Å": 0.73}, {"state": "the surface after the step", "is": "a minimum", "lengths_Å": {"Ge155–O128": 1.76, "H151–O124": 0.97, "O128–H151": 2.24}, "stiff_vibrations_per_cm": [2061, 2116, 2164, 3654], "bonded_neighbours_Å": {"O124": "H151 0.97, Al110 1.81, Al103 1.90", "O128": "Ge155 1.76, Al109 1.82, Al100 1.95", "H151": "O124 0.97", "Ge155": "H156 1.52, H157 1.53, H158 1.54, O128 1.76"}, "bader_charges_e": {"O124": -1.52, "O128": -1.45, "H151": 0.67, "Ge155": 1.61}, "gap_eV": {"r²SCAN+rVV10": 4.87, "HSE06-D3(BJ)": 5.61}, "band_edges_from_the_vacuum_eV": {"r²SCAN+rVV10": {"highest_filled": -5.64, "lowest_empty": -0.77}, "HSE06-D3(BJ)": {"highest_filled": -6.39, "lowest_empty": -0.78}}, "dipole_e_Å": 0.79}, {"state": "the leaving gas", "is": "a molecule of GeH₄", "lengths_Å": {"H144–Ge159": 1.52}, "stiff_vibrations_per_cm": [2157, 2172, 2173, 2176], "bonded_neighbours_Å": {"H144": "Ge159 1.52", "Ge159": "H162 1.52, H144 1.52, H161 1.52, H160 1.52"}, "bader_charges_e": {"H144": -0.31, "Ge159": 1.25}, "homo_lumo_gap_eV": {"r²SCAN+rVV10": 8.41, "HSE06-D3(BJ)": 8.65}}]}, "structures": {"about": "Positions in Å of the reacting groups and the atoms that hold them, with the vacuum along +z. The slab is periodic in its plane, so two bonded atoms may be printed a cell apart. The minima and saddles are r²SCAN+rVV10's.", "the path's start": "Al100 1.80 5.19 11.38; Al103 5.39 8.30 11.38; Al109 3.57 3.13 11.72; Al110 2.67 7.80 11.71; O124 4.21 7.32 12.56; O128 3.17 4.65 12.64; H144 4.37 7.59 13.46; H151 3.93 5.27 12.64; Ge155 3.06 3.64 15.96; H156 3.05 3.13 17.41; H157 4.02 2.76 15.18; H158 1.66 3.44 15.39; Ge159 3.73 5.94 15.93; H160 3.84 6.48 17.35; H161 2.69 6.81 15.21; H162 5.07 6.13 15.23", "saddle 1": "Al100 1.72 5.22 11.32; Al103 5.39 8.29 11.40; Al109 3.61 3.10 11.71; Al110 2.68 7.79 11.70; O124 4.22 7.29 12.55; O128 3.31 4.65 12.84; H144 4.29 7.53 13.48; H151 3.99 5.37 12.70; Ge155 3.24 4.41 14.77; H156 4.32 5.17 15.55; H157 3.90 2.99 14.67; H158 1.87 4.05 15.31; Ge159 2.40 7.13 15.46; H160 2.46 6.62 16.93; H161 1.34 8.29 15.53; H162 3.73 7.96 15.39", "saddle 2": "Al100 1.73 5.22 11.37; Al103 5.40 8.26 11.38; Al109 3.62 3.16 11.71; Al110 2.66 7.80 11.67; O124 4.17 7.15 12.55; O128 3.33 4.81 12.70; H144 4.21 7.50 13.51; H151 3.90 5.85 12.58; Ge155 3.30 4.62 14.54; H156 4.22 5.71 15.05; H157 3.79 3.21 14.84; H158 1.85 4.78 14.99; Ge159 3.33 8.35 15.40; H160 3.36 7.90 16.90; H161 1.98 7.54 15.05; H162 2.61 9.74 15.57", "the path's end": "Al100 1.78 5.18 11.41; Al103 5.39 8.30 11.40; Al109 3.58 3.12 11.71; Al110 2.71 7.78 11.71; O124 4.24 7.37 12.60; O128 3.18 4.62 12.65; H144 3.55 8.59 15.12; H151 4.49 6.44 12.62; Ge155 3.30 4.67 14.41; H156 4.47 5.55 14.84; H157 3.46 3.25 14.96; H158 2.00 5.26 14.98; Ge159 2.21 9.05 15.67; H160 2.20 8.97 17.20; H161 1.08 8.18 15.14; H162 1.93 10.51 15.30"}, "run_times": ["search for the step's paths with the learned potential PET-MAD and D3(BJ) (162 atoms): 8,046 s on 16 vCPUs (AMD EPYC).", "first guesses at the step's saddles with the learned potential PET-MAD and D3(BJ) (162 atoms): 586 s on 16 vCPUs (AMD EPYC).", "searches for saddles and their ends with a learned potential, and not DFT, 3 runs (162 atoms): 25 to 402 s each on one shared H100.", "turning groups about their bonds, with no energies: 3 s on 4 vCPUs (Intel Xeon).", "relaxations with a learned potential, and not DFT, 2 runs (157 to 162 atoms): 25 to 28 s each on one shared H100.", "checks of the proposed structures with the learned potential PET-MAD and D3(BJ), 2 runs (162 atoms): 29 to 388 s each on 8 vCPUs (AMD EPYC, Intel Xeon).", "r²SCAN+rVV10 relaxation in VASP, with the learned potential PET-MAD choosing the steps, 11 runs (154 to 162 atoms): 448 to 2,218 s each on 32 vCPUs (AMD EPYC, Intel Xeon).", "r²SCAN+rVV10 single point in VASP, after a rough start in RPBE, 17 runs (154 to 162 atoms): 271 to 527 s each on 32 vCPUs (AMD EPYC, Intel Xeon).", "r²SCAN+rVV10 relaxation of a molecule in VASP, with the learned potential PET-MAD choosing the steps, 3 runs (5 to 8 atoms): 172 to 2,152 s each on 8 vCPUs (AMD EPYC, Intel Xeon).", "r²SCAN+rVV10 single point of a molecule in VASP, after a rough start in RPBE, 3 runs (5 to 8 atoms): 124 to 155 s each on 8 vCPUs (AMD EPYC, Intel Xeon).", "r²SCAN+rVV10 search for saddles and their ends in VASP, with the learned potential PET-MAD choosing the steps (162 atoms): 13,169 s on 32 vCPUs (Intel Xeon).", "search for the lowest product with the learned potential PET-MAD and D3(BJ) (162 atoms): 411 s on 16 vCPUs (Intel Xeon).", "relaxations with the learned potential PET-MAD and D3(BJ) (157 atoms): 206 s on 16 vCPUs (AMD EPYC).", "rev-vdW-DF2 single point in VASP, after a rough start in RPBE, 7 runs (154 to 162 atoms): 221 to 729 s each on 16 vCPUs (AMD EPYC, Intel Xeon).", "RPBE single point in VASP, after a rough start in RPBE, 7 runs (154 to 162 atoms): 231 to 341 s each on 16 vCPUs (AMD EPYC, Intel Xeon).", "HSE06-D3(BJ) single point in VASP, after a rough start in RPBE, 7 runs (154 to 162 atoms): 553 to 828 s each on 32 vCPUs (AMD EPYC, Intel Xeon).", "rev-vdW-DF2 single point of a molecule in VASP, after a rough start in RPBE, 2 runs (5 to 8 atoms): 49 to 77 s each on 8 vCPUs (AMD EPYC).", "RPBE single point of a molecule in VASP, after a rough start in RPBE, 2 runs (5 to 8 atoms): 26 to 42 s each on 8 vCPUs (AMD EPYC).", "HSE06-D3(BJ) single point of a molecule in VASP, after a rough start in RPBE, 2 runs (5 to 8 atoms): 36 to 54 s each on 8 vCPUs (AMD EPYC).", "r²SCAN+rVV10 force constants by finite differences in VASP, 6 runs (154 to 162 atoms): 4,829 to 11,352 s each on 32 vCPUs (AMD EPYC, Intel Xeon).", "r²SCAN+rVV10 force constants by finite differences in VASP, 2 runs (5 to 8 atoms): 872 to 3,053 s each on 8 vCPUs (AMD EPYC, Intel Xeon)."]}